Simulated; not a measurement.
{"formula": "MnAs4", "space_group": "C2/m", "property": "magnetic moments under pressure", "method": {"name": "r²SCAN, from cells of slightly less and more volume with the shape and atoms relaxed, at 0 K", "program": "dft", "known_error": "In our tests of r²SCAN on three strongly magnetic metals, the net moment's fall with pressure was within 12% of the measured one in two of them, but three times too small in YFe₂, and in 29 crystals whose d ln m/d ln V was 1 or more, another meta-GGA found no magnetic order in half, and typically differed by a factor of two in the rest."}, "notes": ["The remaining notes are on the crystal's structure and ground state.", "r²SCAN can give a metal moments that are too large, or that the real one lacks, and can choose the wrong order."], "caution": "The crystal's structure or ground state is in some doubt; see the notes after the results.", "values": {"log_moment_slope_with_log_volume": 1.02, "hydrostatic_bulk_modulus_GPa": 34.9}, "structure": {"cell": {"a": 10.935, "b": 3.893, "c": 5.259, "beta": 106.01}, "sites": [["Mn", "2a", 0, 0, 0], ["As", "4i", 0.2306, 0, 0.3377], ["As", "4i", 0.4404, 0, 0.2598]], "relaxed_in": "r²SCAN", "starting_structure": "a guess, made by putting other elements into another crystal's structure, and relaxing or resizing it with learned potentials"}, "ground_state": {"method": "r²SCAN", "program": "dft", "energy_above_hull_meV_per_atom": 74, "magnetic_order": "antiferromagnetic"}, "notes_on_the_results": {"notes": ["With 2% less and more volume (steps of 0.02 in ln V), and the shape and atoms relaxed, in the same magnetic order, the pressure changes by +0.60 and −0.80 GPa, which is a bulk modulus of 34.9 GPa. Each 1% of volume changes a by 0.35%, b by 0.38% and c by 0.15%, and the angles too.", "The integral of the spin density's size, which is 0.90 μB per atom, changes by −2.33% when squeezed and by +1.75% when stretched, so d ln m/d ln V is 1.02.", "The remaining notes are on the crystal's structure and ground state.", "In its magnetic order, a distortion shifts atoms by up to 0.01 Å, which is averaged out in the structure that is given."]}, "run_times": {"this_property": ["r²SCAN relaxation in a fixed cell, 9 runs (20 atoms, 216 k-points, spin-polarised): from 78 s to 2.5 min (both of those: 4 steps) on 16 vCPUs (Intel Xeon), summing to 18 min."]}}